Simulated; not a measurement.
{"formula": "CdSeO3", "space_group": "P2_1/c", "property": "spin–orbit splittings at the band edges", "method": {"name": "r²SCAN with spin–orbit coupling", "program": "dft", "known_error": "In our tests on 11 semiconductors with no atom heavier than tellurium, r²SCAN's split-off energies were typically 5% under the measured ones (in Carrier and Wei, arXiv:cond-mat/0403409), while its gaps are usually too narrow, and its spin splittings have had only one test against measurement (Sakano et al., arXiv:1205.3005)."}, "notes": ["The bands, and so the gap, were made self-consistent with spin–orbit coupling, with no atom moved.", "The crystal has an inversion, which with time reversal keeps every level twofold, so no band's spins are split.", "Coordinates of k are in the reciprocal axes of the conventional cell.", "The remaining notes are on the crystal's structure and ground state.", "The gap in r²SCAN is typically 20 to 30% too narrow, by our tests."], "values": {"r²SCAN_gap_without_the_coupling_eV": 4.17, "r²SCAN_gap_with_the_coupling_eV": 4.17, "valence_top_at": "Γ", "conduction_bottom_at": "near k = (0, 0, 0.13)", "valence_spin_splitting_meV": 0, "valence_spin_splitting_coefficient_α_eV_Å": 0, "conduction_spin_splitting_meV": 0, "conduction_spin_splitting_coefficient_α_eV_Å": 0}, "structure": {"cell": {"a": 5.741, "b": 12.961, "c": 8.667, "beta": 101.62}, "sites": [["Cd", "4e", 0.1186, 0.2453, 0.1512], ["Cd", "4e", 0.3162, 0.5768, 0.1102], ["Se", "4e", 0.0823, 0.5245, 0.7333], ["Se", "4e", 0.475, 0.6698, 0.515], ["O", "4e", 0.04, 0.5956, 0.2729], ["O", "4e", 0.0964, 0.0784, 0.6522], ["O", "4e", 0.2619, 0.7361, 0.9924], ["O", "4e", 0.2697, 0.2373, 0.9168], ["O", "4e", 0.3412, 0.5182, 0.867], ["O", "4e", 0.4668, 0.1529, 0.1683]], "relaxed_in": "r²SCAN", "starting_structure": "a measured one from the Crystallography Open Database"}, "ground_state": {"method": "r²SCAN", "program": "dft", "energy_above_hull_meV_per_atom": 0, "magnetic_order": "none"}, "notes_on_the_results": {"notes": ["Without the coupling, neither edge is a threefold level that lies clear of the other bands, so no split-off energy is given."]}, "run_times": {"this_property": ["r²SCAN+SOC single point with band energies (40 atoms, 20 k-points, with a search for the band edges over many further k-points): 43 s on 16 vCPUs (AMD EPYC)."]}}